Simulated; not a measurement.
{"formula": "TaNb6Mo3", "space_group": "P2_1/m", "property": "orbital make-up of the electronic states", "method": {"name": "r²SCAN, with Löwdin's projections of the states", "program": "our DFT code", "known_error": "In our tests on 61 crystals, our DFT code and VASP agreed within 0.05 eV on a centre and 1 point on a share nine times in ten, but another choice of orbitals often changes a share by 10 to 60% of itself, and typically moves a centre by 0.1 eV, or by 0.3 for an early metal's d and 0.7 for a metal's p."}, "notes": ["Our DFT code projects the states on free atoms' orbitals, made orthogonal by Löwdin's method, and our own script averages over energy, so counts and shares are approximate.", "A shell's centre is the mean energy of the middle 80% of its filled states, over all its element's atoms, and its marks are the means around their 10% and 90% points. Its count includes its share of the bonds, so a formally empty shell has one too.", "Energies are from the Fermi level, and states are counted down to −17 eV. A shell may have gaps between its marks, so its centre is a mean and needn't be a level. Weight in a distant band can pull a mark far out, and the centre too.", "Densities of states are of both spins, and are converged to about 5%, except beside narrow peaks and in dips. Those at the Fermi level are averaged over about 0.1 eV, so beside a steep edge they take in its tail.", "The rest of the states lies in shells that aren't named, such as most elements' outer s, or in no orbital, as between the atoms. Most metals' empty p shells aren't projected on, so their neighbours' counts and shares take in part of that weight.", "These states are calculated without spin–orbit coupling, which would split Ta 5d."], "values": {"filled_shells": {"Ta 5d": {"electrons_per_atom": 3.9, "centre_eV": -1.76, "lower_mark_eV": -3.5, "upper_mark_eV": -0.3}, "Nb 4d": {"electrons_per_atom": 4.2, "centre_eV": -1.88, "lower_mark_eV": -3.6, "upper_mark_eV": -0.4}, "Mo 4d": {"electrons_per_atom": 5.3, "centre_eV": -1.93, "lower_mark_eV": -3.6, "upper_mark_eV": -0.5}}, "states_at_the_fermi_level_per_eV_per_atom": 0.92, "mean_states_per_eV_per_atom_in_ranges_from_the_fermi_level": {"−1.5 to 0 eV": 1.29, "−0.3 to 0 eV": 1.1, "0 to 0.3 eV": 0.74, "0 to 1.5 eV": 0.54}, "shares_at_the_fermi_level_percent": {"Nb 4d": 53, "Mo 4d": 21, "Ta 5d": 11, "the rest": 15}, "states_at_the_fermi_level_per_eV_per_atom_of_its_element": {"Ta 5d": 1.03, "Nb 4d": 0.81, "Mo 4d": 0.66}}, "structure": {"cell": {"a": 7.962, "b": 4.571, "c": 9.79, "beta": 105.21}, "sites": [["Ta", "2e", 0.0486, 0.25, 0.4031], ["Nb", "2e", 0.1614, 0.25, 0.7059], ["Nb", "2e", 0.3552, 0.25, 0.2985], ["Nb", "2e", 0.5488, 0.25, 0.9022], ["Nb", "2e", 0.7398, 0.25, 0.4959], ["Nb", "2e", 0.8526, 0.25, 0.7959], ["Nb", "2e", 0.9445, 0.25, 0.0972], ["Mo", "2e", 0.2499, 0.25, 0.0012], ["Mo", "2e", 0.4501, 0.25, 0.6004], ["Mo", "2e", 0.6496, 0.25, 0.199]], "relaxed_in": "r²SCAN", "starting_structure": "a calculated one from the Alexandria database"}, "ground_state": {"method": "r²SCAN", "program": "our DFT code", "energy_above_hull_meV_per_atom": 21, "magnetic_order": "none"}, "notes_on_the_results": {"notes": ["Within 1.5 eV of the Fermi level the density of states, per eV and atom and averaged over about 0.1 eV, is highest (1.68) at −0.55 eV. It stays above half of that from −2.18 to +0.08 eV, which reaches beyond those 1.5 eV. Within 1.5 eV of the Fermi level it is lowest (0.44) at +0.70 eV."]}, "run_times": {"this_property": ["Our DFT code, r²SCAN single point with density of states (20 atoms, 160 k-points, 945-point k-mesh for the density of states): 64 s on 16 vCPUs (AMD EPYC)."]}}